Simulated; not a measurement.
{"title": "A matched pair for the selective deposition of HfO₂: HfCp(NMe₂)₃, with triazole as the inhibitor, on Cu(111) and on SiO₂", "precursor": "HfCp(NMe₂)₃ [(cyclopentadienyl)tris(dimethylamido)hafnium]", "inhibitor": "triazole [1,2,4-triazole]", "co-reactant": "H₂O [water]", "series": ["Selective deposition: HfCp(NMe₂)₃ [(cyclopentadienyl)tris(dimethylamido)hafnium], after each inhibitor, on two surfaces. The first is bare Cu(111), and the second is amorphous SiO₂ with 4.1 OH per nm²"], "method": "Plane-wave PAW DFT, on periodic slabs. Learned potentials quenched any glass and proposed the poses and paths, and r²SCAN+rVV10 refined the lowest, so it gives the structures, bond lengths and charges. The other functionals' energies are single points on those structures, with hybrids only where the slab has a gap. A lower pose or path may exist, and only a few sorts of first reaction were searched. On a layer those were up to three sorts at what is left of the surface, and one attack on the inhibitor.", "known_errors": "Such calculations failed our test of whether they predict a measured selectivity. A kinetic rule, which we fixed beforehand, turned their energies into a call of growth on one surface, on the other, or with no selectivity. It was right for 22 of 50 published cases (44%), where always saying “no selectivity” is right for 25. Of the 25 selective cases it got 6 and had 3 backwards, and it called 9 of the other 25 selective. Where all the functionals agreed it was right for 19 of 38. On 24 further cases it got 11, as does that same guess. This tests the slabs, the energies and that rule together, and says nothing of any one energy's accuracy. The simpler comparisons of rates that are given here weren't tested themselves, and neither they nor the methods' agreement should be read as a forecast of whether or where a film grows. Each surface is one small, ideal patch, which is taken to stay as it is. A rate is that of the most reactive site that was found, however scarce, so a face with few such sites can seem as reactive as one with many. Steps, grain boundaries, dirt, later reactions, the precursor's decomposition in the gas and the growth of nuclei are left out, so a ratio of first steps' rates isn't a film's selectivity. This method's transition states missed our check against measurements: r²SCAN+rVV10 put 18 of 19, mostly of small molecules on silicon and metals, lower against the gas than experiments do, and was off by 0.38 eV on average (76% of their mean size, or 3.7 decades in a rate at 250 °C), and rev-vdW-DF2 by 0.30 eV (59%). A second check judged r²SCAN+rVV10's mean errors by pass marks that we fixed beforehand. Its measurements are mostly of small molecules, and its desorptions mostly of weakly bound ones, near 200 K. The 55 free-energy barriers to desorption from metals were 22% off, mostly too high, which passes, but is no better than guessing one value for all (rev-vdW-DF2 was 30% off, mostly too low, and misses). Without Au and Ag r²SCAN+rVV10's error is 32%, which would miss. The 31 on bare oxides and graphite were 18% off, which passes (rev-vdW-DF2 was 29% off, and misses). The 20 prefactors of desorption were 1.5 decades off, mostly too high, which only just passes, but is no better than guessing one value for all. The 16 free-energy barriers to a first reaction on metals were 26% off, mostly too low, which misses (rev-vdW-DF2 was 26% off, mostly too low, and misses). The 14 free-energy barriers to a layer's decomposition on metals were 51% off, mostly too high, which misses, and is no better than guessing one value for all (rev-vdW-DF2 was 50% off, and misses). The worst was four times too high, in a perfect layer that left its fragments no free site, and 3 more layers gave no value. The 10 chances that a precursor reacts at a collision were 4.2 decades off, too high in 8, which misses, and is no better than guessing one value for all (rev-vdW-DF2 was 4.0 decades off, too high in 8, and misses). About half of those references are our estimates from the dose that saturates a face, whereas the calculation is for its best site. The 12 chances that H₂ or CH₄ reacts at a collision with a metal were 1.6 decades off, too high in 12, which passes (rev-vdW-DF2 was 1.0 decades off, too high in 10, and passes). The 43 full layers' densities were 27% off, which misses. On metals the outcome was right for 42 of 43 molecules that react on heating, and 18 of 27 that leave whole, which misses. Another 5 of its slowest cases hadn't ended. No rate was checked for a precursor of Mo, Ru or Hf, on a native oxide, or for any precursor on a layer. The SiO₂ slab isn't in its lowest form. The values here count from the slab as it was prepared, unless they say otherwise.", "definitions": "Energies are electronic ones, in eV, with no zero-point term. A binding energy, a top and a reaction energy count from the surface and the molecule apart, and are negative where they lie lower. A reaction's top is its highest saddle, or what stands in for one, and its products may lie higher still. Its barrier is that top above the whole molecule's bound state, as it's given. No barrier was searched between that state and the gas or a path's start, so the desorption barrier is taken as the binding's size. A reaction's values are those of the site where its path was followed, and its product may lie lower at another. A table of the fastest reaction's rates takes each method's own fastest at each temperature. But on a layer each reaction's way in from the gas was followed too, and gives the top where it's the harder step. A layer's loss counts from the intact layer, with any co-reactant apart. It's that of one of the better-held molecules, so a weaker one may go sooner, and the last ones later. A method that has no value for it is given r²SCAN+rVV10's in the fates. Those and the uptakes are a freshly dosed layer's, before any co-reactant. A star marks what is bound to the surface, and ·H a molecule or ligand that has taken up a hydrogen.", "rates": {"about": "Rates are by transition-state theory, from each named method's energies on r²SCAN+rVV10's structures, with a value for each temperature. The spread is the range of the methods' logarithms. rev-vdW-DF2 and optB88-vdW are close kin, so their agreement shows little. Gases are ideal, with their translation, rigid rotation, symmetry number and spin. Calculated vibrations are r²SCAN+rVV10's harmonic ones, of the whole molecule and of the surface's light atoms that it engages. A small imaginary one counts as real, and any under 50 cm⁻¹ is raised to that. Estimated vibrations come from a rule of ours, which turns a gas's rigid motions into soft vibrations and is fitted to calculated ones, so their prefactors are only typical ones. On 919 calculated states, most of them outside that fit, it misses the free energy's thermal part by 12% on average (about 13-fold in a rate at 280 °C), and by far more with bulky ligands, so it's shifted to match a like calculated state where there is one. For a bulky precursor that is bonded or reacting on an insulator's layer, that shift instead comes from fits of ours to how tightly its structure is held, made on about 4,000 calculated states. With each face left out in turn, they miss those states' thermal part by 5% on average (about threefold in a rate at 250 °C). They're less sure in the most crowded states, and at a top that is no saddle. On a conductor's layer the same fits are used, and are less sure, since they were made on insulators. They're corrected there by half of their mean miss on the clean face, for that precursor or else for others. Every site is taken to cover 0.2 nm², to match the calculated one, to ignore its neighbours and to trap each molecule that strikes it while it's empty. Desorption follows from that by detailed balance. “At once” marks a constant over kT/h, about 10¹³ s⁻¹, where this theory fails and no spread is given. A reaction's rate is how fast an unreacted site is converted for good, if that were its only reaction. A product can fall back until its by-product leaves, or until a further step uses it up, which is assumed to take a second. Only the time that a site spends unreacted is counted, so a rate can exceed that step's. A layer's group that leaves as a molecule counts as lost only once it's in the gas. An H atom that splits off an arriving molecule on a metal is assumed not to return. The rate includes the wait for a molecule, so it can't exceed the collisions, and methods that all reach that limit may still differ on the barrier. Tunnelling, other conformers and a weakly bound molecule's free gliding are left out, so the spread isn't the whole error. These are single steps on an ideal face, and not rates of growth.", "celsius": [150, 250, 350], "pressures_Pa": {"precursor": 10, "inhibitor": 100, "co-reactant": 100}}, "surfaces": {"Cu(111)": {"is": "bare Cu(111)", "work_function_eV": {"r²SCAN+rVV10": 4.93}}, "SiO₂": {"is": "amorphous SiO₂ with 4.1 OH per nm²", "note": "This is one patch of 1.5 nm² of one glass, whose sites differ from each other and from other patches'. It has strained small rings, and hollows about 5 Å deep.", "slab's_band_edges_from_the_vacuum_eV": {"r²SCAN+rVV10": {"highest_filled": -8.15, "lowest_empty": -1.93}, "HSE06-D3(BJ)": {"highest_filled": -9.09, "lowest_empty": -1.75}}}}, "precursor_on_the_clean_surfaces": {"Cu(111)": {"cell": "0.88 nm², 64 atoms before the gas, 4×4 k-points and 510 eV", "doubts": ["Some of these results are doubtful; see the notes after them."], "whole_molecule": {"held_by": "3 bonds between its N and the face's Cu and 3 bonds between its Hf and the face's Cu", "shortest_distances_Å": {"its N to the face's Cu": 2.24, "its Hf to the face's Cu": 3.09}, "its_most_stretched_bond": "Hf–N, by 4%", "bader_charge_of_the_bound_molecule_e": 0.0, "binding_energy_eV": {"r²SCAN+rVV10": -1.37, "rev-vdW-DF2": -0.8, "optB88-vdW": -1.01, "spread": "0.57 eV (42%)"}, "vibrations": "calculated", "desorption": {"log10_prefactor_per_second_at_250_C": 21.4, "log10_rate_constant_per_second": {"r²SCAN+rVV10": [5.9, 8.9, 10.8], "rev-vdW-DF2": [12.6, "at once", "at once"], "optB88-vdW": [10.1, 12.3, "at once"], "spread": [6.7, null, null]}}}, "fastest_reaction_by_r²SCAN+rVV10_at_250_C": {"equation": "HfCp(NMe₂)₃ → C₁₁H₂₂HfN₃* + H*, by C–H scission", "doubts": ["Some of these results are doubtful; see the notes after them."], "sort": "scission of one of its C–H bonds", "lengths_at_its_top_Å": {"C–H, parting": 1.83}, "bader_charge_of_the_gas's_atoms_at_its_end_e": 0.03, "reaction_energy_eV": {"r²SCAN+rVV10": -0.87, "rev-vdW-DF2": -0.5, "optB88-vdW": -0.7, "spread": "0.37 eV (43%)"}, "vibrations": "calculated", "log10_prefactor_per_second_at_250_C": 15.0, "notes_on_the_results": {"doubts": ["By r²SCAN+rVV10 at 250 °C its H could return within a second, so its rate holds only if that H is carried off."]}}, "other_reactions": [{"equation": "HfCp(NMe₂)₃ → Hf(C₅H₅)(NMe₂)₂* + NMe₂*", "doubts": ["Some of these results are doubtful; see the notes after them."], "r²SCAN+rVV10": {"reaction_energy_eV": -1.3}, "notes_on_the_results": {"doubts": ["At 250 °C its product mostly falls back.", "On its path the molecule comes near its periodic image, so the values include that contact."]}}, {"equation": "HfCp(NMe₂)₃ → Hf(NMe₂)₃* + C₅H₅*", "doubts": ["Some of these results are doubtful; see the notes after them."], "r²SCAN+rVV10": {"reaction_energy_eV": -1.75}, "notes_on_the_results": {"doubts": ["Another proposed path, which might be lower, came to nothing in DFT.", "On its path the molecule comes near its periodic image, so the values include that contact.", "Its reaction energy is that of a lower form of the product, to which no way was calculated."]}}], "notes_on_the_results": {"doubts": ["The bound molecule comes within 2.3 Å of its periodic image, so its energy includes that contact."]}}, "SiO₂": {"cell": "1.45 nm², 101 atoms before the gas, 1×1 k-points and 540 eV", "doubts": ["Some of these results are doubtful; see the notes after them."], "whole_molecule": {"held_by": "1 hydrogen bond between its N and the face's H", "shortest_distances_Å": {"its N to the face's H": 1.6}, "its_most_stretched_bond": "Hf–N, by 5%", "bader_charge_of_the_bound_molecule_e": 0.15, "binding_energy_eV": {"r²SCAN+rVV10": -1.3, "rev-vdW-DF2": -1.15, "optB88-vdW": -1.51, "HSE06-D3(BJ)": -1.37, "ωB97M-V": -1.32, "spread": "0.36 eV (28%)"}, "vibrations": "calculated", "desorption": {"log10_prefactor_per_second_at_250_C": 20.6, "log10_rate_constant_per_second": {"r²SCAN+rVV10": [6.2, 9.0, 10.9], "rev-vdW-DF2": [8.0, 10.4, 12.0], "optB88-vdW": [3.7, 6.9, 9.1], "HSE06-D3(BJ)": [5.4, 8.3, 10.3], "ωB97M-V": [6.0, 8.8, 10.7], "spread": [4.3, 3.5, 2.9]}}}, "fastest_reaction_by_r²SCAN+rVV10_at_250_C": {"equation": "O–H* + HfCp(NMe₂)₃ → O–Hf(C₅H₅)(NMe₂)₂* + HNMe₂", "sort": "exchange of its NMe₂ with the face's O–H", "lengths_at_its_top_Å": {"O–H, parting": 1.85, "H–N, forming": 1.02, "Hf–O, forming": 2.92}, "reaction_energy_with_the_by_product_in_the_gas_eV": {"r²SCAN+rVV10": -1.74, "rev-vdW-DF2": -1.66, "optB88-vdW": -1.95, "HSE06-D3(BJ)": -1.9, "ωB97M-V": -1.85, "spread": "0.29 eV (17%)"}, "desorption_barrier_of_the_by_product_eV": {"r²SCAN+rVV10": 0.58, "rev-vdW-DF2": 0.46, "optB88-vdW": 0.57, "HSE06-D3(BJ)": 0.44, "ωB97M-V": 0.62, "spread": "0.18 eV (31%)"}, "vibrations": "calculated"}, "other_reactions": [{"equation": "O–H* + HfCp(NMe₂)₃ → O–Hf(NMe₂)₃* + CpH", "doubts": ["Some of these results are doubtful; see the notes after them."], "r²SCAN+rVV10": {"reaction_energy_with_the_by_product_in_the_gas_eV": -0.67}, "notes_on_the_results": {"doubts": ["Another proposed path, which might be lower, came to nothing in DFT."]}}], "notes_on_the_results": {"doubts": ["One of its paths starts from a minimum at about -1.8 eV in r²SCAN+rVV10, which lies below the bound molecule but wasn't counted as whole. A molecule that settles there is held more firmly, and may face higher barriers, than is given."]}}}, "inhibitor_on_the_clean_surfaces": {"Cu(111)": {"cell": "0.88 nm², 64 atoms before the gas, 4×4 k-points and 510 eV", "whole_molecule": {"held_by": "1 bond between its N and the face's Cu", "shortest_distances_Å": {"its N to the face's Cu": 2.02}, "bader_charge_of_the_bound_molecule_e": 0.04, "binding_energy_eV": {"r²SCAN+rVV10": -0.95, "rev-vdW-DF2": -0.75, "optB88-vdW": -0.8, "spread": "0.20 eV (21%)"}, "vibrations": "calculated", "desorption": {"log10_prefactor_per_second_at_250_C": 16.5, "log10_rate_constant_per_second": {"r²SCAN+rVV10": [6.3, 8.3, 9.6], "rev-vdW-DF2": [8.7, 10.2, 11.2], "optB88-vdW": [8.1, 9.7, 10.8], "spread": [2.4, 1.9, 1.6]}}}, "fastest_reaction_by_r²SCAN+rVV10_at_250_C": {"equation": "triazole → C₂H₂N₃* + H*, by N–H scission", "doubts": ["Some of these results are doubtful; see the notes after them."], "sort": "scission of its N–H bond", "lengths_at_its_top_Å": {"N–H, parting": 1.47}, "bader_charge_of_the_gas's_atoms_at_its_end_e": -0.87, "reaction_energy_eV": {"r²SCAN+rVV10": -1.24, "rev-vdW-DF2": -0.82, "optB88-vdW": -0.85, "spread": "0.42 eV (34%)"}, "vibrations": "calculated", "log10_prefactor_per_second_at_250_C": 13.0, "notes_on_the_results": {"doubts": ["By r²SCAN+rVV10 at 250 °C its H could return within a second, so its rate holds only if that H is carried off."]}}, "other_reactions": [{"equation": "triazole → C₂H₂N₃* + H*, by C–H scission", "r²SCAN+rVV10": {"reaction_energy_eV": -0.9}}, {"equation": "triazole → C₂H₃N₃*, with its ring open", "doubts": ["Some of these results are doubtful; see the notes after them."], "r²SCAN+rVV10": {"reaction_energy_eV": -1.31}, "notes_on_the_results": {"doubts": ["Its reaction energy is that of a lower form of the product, to which no way was calculated."]}}]}, "SiO₂": {"cell": "1.45 nm², 101 atoms before the gas, 1×1 k-points and 540 eV", "whole_molecule": {"held_by": "2 hydrogen bonds between its N and the face's H and 1 hydrogen bond between its H and the face's O", "shortest_distances_Å": {"its N to the face's H": 1.81, "its H to the face's O": 1.92}, "bader_charge_of_the_bound_molecule_e": 0.07, "binding_energy_eV": {"r²SCAN+rVV10": -1.26, "rev-vdW-DF2": -1.18, "optB88-vdW": -1.33, "HSE06-D3(BJ)": -1.24, "ωB97M-V": -1.26, "spread": "0.15 eV (12%)"}, "vibrations": "calculated", "desorption": {"log10_prefactor_per_second_at_250_C": 17.3, "log10_rate_constant_per_second": {"r²SCAN+rVV10": [3.5, 6.2, 7.9], "rev-vdW-DF2": [4.5, 6.9, 8.6], "optB88-vdW": [2.6, 5.4, 7.3], "HSE06-D3(BJ)": [3.8, 6.4, 8.1], "ωB97M-V": [3.5, 6.2, 8.0], "spread": [1.9, 1.5, 1.3]}}}, "fastest_reaction_by_r²SCAN+rVV10_at_250_C": {"equation": "OH* + triazole → C₂H₂N₃* + H₂O", "sort": "condensation of its N–H with the face's O–H group", "lengths_at_its_top_Å": {"N–H, parting": 1.01, "Si–O, parting": 1.68, "H–O, forming": 2.32, "Si–N, forming": 2.07}, "reaction_energy_with_the_by_product_in_the_gas_eV": {"r²SCAN+rVV10": 0.5, "rev-vdW-DF2": 0.46, "optB88-vdW": 0.4, "HSE06-D3(BJ)": 0.43, "ωB97M-V": 0.46, "spread": "0.10 eV (20%)"}, "desorption_barrier_of_the_by_product_eV": {"r²SCAN+rVV10": 0.73, "rev-vdW-DF2": 0.71, "optB88-vdW": 0.74, "HSE06-D3(BJ)": 0.73, "ωB97M-V": 0.67, "spread": "0.07 eV (10%)"}, "vibrations": "calculated", "log10_prefactor_per_second_at_250_C": 11.4}, "other_reactions": [{"equation": "triazole → C₂H₂N₃* + H*, by N–H scission, opening one of the face's Si–O bonds", "r²SCAN+rVV10": {"reaction_energy_eV": -0.12}, "notes_on_the_results": {"doubts": ["At 250 °C its product mostly falls back."]}}]}}, "inhibitor_layers": {"Cu(111)": {"form": "a layer of C₂H₂N₃ from triazole, held by N–Cu bonds (triazole → C₂H₂N₃* + ½ H₂)", "molecules_in_the_cell": 8, "molecules_per_nm2": 5.4, "height_Å": 3.9, "bonds_to_the_face": {"N–Cu": {"for_each_molecule": 2.4, "mean_Å": 2.02}}, "share_of_the_face_hidden_from_above": 0.95, "widest_opening_from_above_Å": 0.9, "widest_opening_with_one_missing_Å": 1.5, "energy_of_adding_the_first_eV": {"r²SCAN+rVV10": -0.91, "rev-vdW-DF2": -0.66, "optB88-vdW": -0.74, "spread": "0.25 eV (27%)"}, "loss_by_H₂O": {"equation": "C₂H₂N₃* + H₂O → triazole + OH*", "doubts": ["An estimate of a top's vibrations is raised by 0.13 eV at 500 K, which is the median excess of the calculated ones in like losses.", "Some of these results are doubtful; see the notes after them."], "reaction_energy_with_the_by_product_in_the_gas_eV": {"r²SCAN+rVV10": 0.63, "rev-vdW-DF2": 0.47, "optB88-vdW": 0.52, "spread": "0.16 eV (25%)"}, "vibrations": "calculated and estimated", "log10_rate_per_molecule_per_second": {"r²SCAN+rVV10": [0.1, 1.4, 2.2], "rev-vdW-DF2": [0.9, 1.3, 1.6], "optB88-vdW": [1.2, 1.7, 2.0], "spread": [1.1, 0.4, 0.6]}, "notes_on_the_results": {"doubts": ["A constrained structure stands in for its transition state, so its rate is rough.", "This is of H₂O's binding. The face has rearranged under the bound molecule, in that 2 of its Cu–N bonds parted. The binding includes that, and no barrier to it was searched for.", "The layer is crowded, in that its weakest molecule gains 0.3 eV less than a lone one in r²SCAN+rVV10. Any one molecule's loss can relieve that, so a fast loss may only thin the layer."]}}}, "SiO₂": {"form": "a layer of C₂H₂N₃ from triazole, held by N–Si bonds, in place of some of the face's OH (triazole + OH* → C₂H₂N₃* + H₂O)", "molecules_in_the_cell": 5, "molecules_per_nm2": 3.4, "height_Å": 2.0, "bonds_to_the_face": {"N–Si": {"for_each_molecule": 1.0, "mean_Å": 1.75}}, "hydrogen_bonds": {"the face's O–H to its N": {"for_each_molecule": 0.2, "mean_Å": 1.77}}, "share_of_the_face_hidden_from_above": 0.66, "widest_opening_from_above_Å": 3.5, "widest_opening_with_one_missing_Å": 3.4, "face's_protons_left_in_the_cell": {"O–H": 1}, "energy_of_adding_the_first_eV": {"r²SCAN+rVV10": 0.08, "rev-vdW-DF2": 0.05, "optB88-vdW": -0.01, "HSE06-D3(BJ)": 0.02, "ωB97M-V": 0.09, "spread": "0.10 eV"}, "loss_by_heat": {"equation": "C₂H₂N₃* + H* → triazole", "doubts": ["Some of these results are doubtful; see the notes after them."], "reaction_energy_with_the_by_product_in_the_gas_eV": {"r²SCAN+rVV10": 2.02, "rev-vdW-DF2": 1.86, "optB88-vdW": 2.08, "HSE06-D3(BJ)": 1.97, "ωB97M-V": 2.05, "spread": "0.22 eV (11%)"}, "vibrations": "calculated", "log10_rate_per_molecule_per_second": {"r²SCAN+rVV10": [-5.5, -1.1, 1.9], "rev-vdW-DF2": [-3.6, 0.4, 3.2], "optB88-vdW": [-6.2, -1.7, 1.4], "HSE06-D3(BJ)": [-4.9, -0.6, 2.3], "ωB97M-V": [-5.9, -1.4, 1.6], "spread": [2.6, 2.1, 1.8]}, "notes_on_the_results": {"doubts": ["Another proposed path, which might be lower, came to nothing in DFT.", "The step C₂H₂N₃* + H* → triazole uses up a cell's 1 remaining acidic H, so by itself it can take at most 1 of its 5 molecules, and only thins the layer.", "The layer is crowded, in that its weakest molecule gains 0.6 eV less than a lone one in r²SCAN+rVV10. Any one molecule's loss can relieve that, so a fast loss may only thin the layer."]}}, "notes_on_the_results": {"doubts": ["By r²SCAN+rVV10 this form wouldn't be taken up in 100 s at 100 Pa and then stay for a second, between 100 and 300 °C, so the layer may not form.", "At 200 °C, with the inhibitor at 100 Pa and what it gives off at 0.1 Pa, this layer's free energy is about 1.7 eV a cell above that of a layer of 1 molecule, by r²SCAN+rVV10 and a lone molecule's thermal terms. So it would fill only with more of the inhibitor, or less of that gas."]}}}, "precursor_on_a_full_layer": {"Cu(111)": {"cell": "1.48 nm², with 164 atoms in the slab and its layer, 2×2 k-points and a cutoff of 510 eV", "not_searched": ["The clean face's reaction HfCp(NMe₂)₃ → Hf(NMe₂)₃* + C₅H₅* wasn't searched here."], "whole_molecule": {"held_by": "bonding of its Hf to an inhibitor's N", "shortest_distances_Å": {"its Hf to an inhibitor's N": 2.4}, "height_of_its_Hf_above_the_undisturbed_layer's_highest_heavy_atom_Å": 2.4, "bader_charge_of_the_bound_molecule_e": 0.59, "binding_energy_eV": {"r²SCAN+rVV10": -1.32, "rev-vdW-DF2": -1.19, "optB88-vdW": -1.56, "spread": "0.37 eV (28%)"}, "vibrations": "estimated", "desorption": {"log10_prefactor_per_second_at_250_C": 21.1, "log10_rate_constant_per_second": {"r²SCAN+rVV10": [6.0, 8.9, 10.8], "rev-vdW-DF2": [7.5, 10.1, 11.9], "optB88-vdW": [3.1, 6.5, 8.9], "spread": [4.4, 3.6, 3.0]}}}, "fastest_reaction_by_r²SCAN+rVV10_at_250_C": {"equation": "HfCp(NMe₂)₃ → C₁₁H₂₂HfN₃* + H*, by C–H scission", "doubts": ["Some of these results are doubtful; see the notes after them."], "sort": "scission of one of its C–H bonds", "lengths_at_its_top_Å": {"C–H, parting": 1.59}, "reaction_energy_eV": {"r²SCAN+rVV10": -1.5, "rev-vdW-DF2": -1.28, "optB88-vdW": -1.61, "spread": "0.33 eV (22%)"}, "vibrations": "estimated", "log10_prefactor_per_second_at_250_C": 11.7, "notes_on_the_results": {"doubts": ["Its saddle wasn't followed down to the reactants and the products.", "The search moved inhibitors by up to 1.8 Å across the face, and the energies include that. No barrier to those moves was calculated, so the layer may block more than this shows."]}}, "other_reactions": [{"equation": "HfCp(NMe₂)₃ → Hf(C₅H₅)(NMe₂)₂* + NMe₂*", "doubts": ["Some of these results are doubtful; see the notes after them."], "r²SCAN+rVV10": {"reaction_energy_eV": -0.97}, "notes_on_the_results": {"doubts": ["Its saddle wasn't followed down to the reactants and the products.", "The search moved inhibitors by up to 2.8 Å across the face, and the energies include that. No barrier to those moves was calculated, so the layer may block more than this shows."]}}]}, "SiO₂": {"note": "These take the layer as given, though r²SCAN+rVV10 doesn't show it to stay at 150 or 250 or 350 °C.", "cell": "1.45 nm², with 126 atoms in the slab and its layer, 1×1 k-points and a cutoff of 540 eV", "not_searched": ["The clean face's reaction O–H* + HfCp(NMe₂)₃ → O–Hf(NMe₂)₃* + CpH wasn't searched here."], "whole_molecule": {"held_by": "no bond or hydrogen bond, going by distances", "shortest_distances_Å": {"its N to an inhibitor's H": 2.38}, "height_of_its_Hf_above_the_undisturbed_layer's_highest_heavy_atom_Å": 1.8, "bader_charge_of_the_bound_molecule_e": 0.04, "binding_energy_eV": {"r²SCAN+rVV10": -0.91, "rev-vdW-DF2": -0.78, "optB88-vdW": -1.15, "HSE06-D3(BJ)": -0.89, "ωB97M-V": -1.03, "spread": "0.37 eV (41%)"}, "vibrations": "estimated", "desorption": {"log10_prefactor_per_second_at_250_C": 19.1, "log10_rate_constant_per_second": {"r²SCAN+rVV10": [9.6, 11.4, 12.7], "rev-vdW-DF2": [11.1, 12.7, "at once"], "optB88-vdW": [6.8, 9.1, 10.7], "HSE06-D3(BJ)": [9.8, 11.6, 12.8], "ωB97M-V": [8.1, 10.3, 11.7], "spread": [4.3, 3.6, null]}}}}}, "precursor_on_a_layer_with_one_molecule_missing": {"Cu(111)": {"cell": "1.48 nm², with 157 atoms in the slab and its layer, 2×2 k-points and a cutoff of 510 eV", "doubts": ["Some of these results are doubtful; see the notes after them."], "not_searched": ["No further reaction was searched, since in the learned potential the precursor reacts freely with the face itself."], "whole_molecule": {"held_by": "bonding of its Hf to an inhibitor's N", "shortest_distances_Å": {"its Hf to an inhibitor's N": 2.39}, "height_of_its_Hf_above_the_undisturbed_layer's_highest_heavy_atom_Å": 2.5, "bader_charge_of_the_bound_molecule_e": 0.64, "binding_energy_eV": {"r²SCAN+rVV10": -1.25, "rev-vdW-DF2": -1.13, "optB88-vdW": -1.46, "spread": "0.33 eV (26%)"}, "vibrations": "estimated", "desorption": {"log10_prefactor_per_second_at_250_C": 20.4, "log10_rate_constant_per_second": {"r²SCAN+rVV10": [6.1, 8.8, 10.7], "rev-vdW-DF2": [7.6, 10.1, 11.7], "optB88-vdW": [3.6, 6.9, 9.0], "spread": [4.0, 3.2, 2.7]}}}, "fastest_reaction_by_r²SCAN+rVV10_at_250_C": {"equation": "HfCp(NMe₂)₃ → C₁₁H₂₂HfN₃* + H*, by C–H scission", "doubts": ["Some of these results are doubtful; see the notes after them."], "sort": "scission of one of its C–H bonds", "lengths_at_its_top_Å": {"C–H, parting": 1.57}, "reaction_energy_eV": {"r²SCAN+rVV10": -1.47, "rev-vdW-DF2": -1.11, "optB88-vdW": -1.41, "spread": "0.36 eV (24%)"}, "vibrations": "estimated", "log10_prefactor_per_second_at_250_C": 12.5, "notes_on_the_results": {"doubts": ["By r²SCAN+rVV10 at 250 °C its H could return within a second, so its rate holds only if that H is carried off.", "The search moved inhibitors by up to 2.4 Å across the face, and the energies include that. No barrier to those moves was calculated, so the layer may block more than this shows."]}}, "notes_on_the_results": {"doubts": ["The search moved inhibitors by up to 1.7 Å across the face, and the energies include that. No barrier to those moves was calculated, so the layer may block more than this shows."]}}, "SiO₂": {"note": "These take the layer as given, though r²SCAN+rVV10 doesn't show it to stay at 150 or 250 or 350 °C.", "cell": "1.45 nm², with 121 atoms in the slab and its layer, 1×1 k-points and a cutoff of 540 eV", "not_searched": ["The clean face's reaction O–H* + HfCp(NMe₂)₃ → O–Hf(NMe₂)₃* + CpH wasn't searched here."], "whole_molecule": {"held_by": "no bond or hydrogen bond, going by distances", "shortest_distances_Å": {"its Hf to an inhibitor's H": 3.18}, "height_of_its_Hf_above_the_undisturbed_layer's_highest_heavy_atom_Å": 1.7, "bader_charge_of_the_bound_molecule_e": 0.04, "binding_energy_eV": {"r²SCAN+rVV10": -0.93, "rev-vdW-DF2": -0.86, "optB88-vdW": -1.18, "HSE06-D3(BJ)": -0.98, "ωB97M-V": -1.04, "spread": "0.32 eV (34%)"}, "vibrations": "estimated", "desorption": {"log10_prefactor_per_second_at_250_C": 19.1, "log10_rate_constant_per_second": {"r²SCAN+rVV10": [9.4, 11.3, 12.5], "rev-vdW-DF2": [10.2, 11.9, 13.1], "optB88-vdW": [6.3, 8.8, 10.4], "HSE06-D3(BJ)": [8.7, 10.7, 12.1], "ωB97M-V": [8.0, 10.2, 11.6], "spread": [3.9, 3.1, 2.7]}}}, "other_reactions": [{"equation": "[C₂H₂N₃]* + HfCp(NMe₂)₃ → NMe₂* + [C₂H₂N₃]Hf(C₅H₅)(NMe₂)₂, where the inhibitor's group is in square brackets", "doubts": ["Some of these results are doubtful; see the notes after them."], "r²SCAN+rVV10": {"reaction_energy_with_the_by_product_in_the_gas_eV": -0.73}, "notes_on_the_results": {"doubts": ["Its saddle wasn't followed down to the reactants and the products.", "At its path's end the by-product is still bonded to a five-fold atom, so that is only an intermediate, and a higher saddle may follow.", "Other bonds changed too, or an inhibitor was pushed up, and the energies include that."]}}]}}, "comparison": {"about": "These are calculated steps on ideal slabs, and no forecast of whether or where a film grows, even where the methods agree. A rule that we built on such steps called 22 of 50 published cases of selective deposition rightly (44%), where always saying “no selectivity” gets 25. What follows comes from the same states as the rates above. The precursor's uptake is how often an empty site gains it for at least a second. Where the bound molecule stays that long, every collision is assumed to count, less any that a calculated saddle before that state turns back. Otherwise it's the collisions times the chance of its likeliest reaction that leaves its central atom there. It has a range where a product can fall back or carry that atom off, or where the whole molecule, if it ignored its neighbours, would fill most sites but leaves within a second, as the further step that uses that state up takes a second or no time. Where r²SCAN+rVV10 has a by-product leave within that second, its calculated exit is the further step, and gives no range. By our own criterion the inhibitor stays where a lone molecule takes the layer's form within 100 s at 100 Pa, and then can't return to the gas within a second. A form that loses an H to a metal, or an acidic one to a bare metallic nitride's N or a metal's adsorbed O (whose hop to the metal is assumed), stays instead unless it's over 0.2 eV uphill in free energy, with that H adsorbed or gone as H₂ at 0.1 Pa, and always where we lack the H's energy. The layer is then taken to be complete, unless heat removes one of its molecules, or takes one over the top of a scission on a metal (other than a β hydrogen's), within a second, which may only thin it, and the precursor then has no rate. Nor has it where a form that wouldn't last crosses such a top, or loses one of two fragments other than H, sooner than it returns to the gas. Otherwise, where no form stays the surface is taken to be clean, though a few molecules may still break there, and where only another form does, whose layer wasn't calculated, the precursor has no rate. A layer is full by our own cut-off on what a further molecule gains, and a missing molecule's site is as it was before the inhibitor came. Further bonds, cross-links and reactions of a molecule's leftover ligands are left out, and only a few sorts of loss were searched. A form that has given off a by-product is assumed not to return, though on a hydroxylated oxide it might, by taking a neighbouring OH's proton.", "the_inhibitor's_fate": {"Cu(111)": {"note": "These leave out its decomposition, which has no calculated rate.", "r²SCAN+rVV10": ["stays unless it decomposes", "stays unless it decomposes", "stays unless it decomposes"], "rev-vdW-DF2": ["stays but may not fill its layer", "stays but may not fill its layer", "stays but may not fill its layer"], "optB88-vdW": ["stays unless it decomposes", "stays but may not fill its layer", "stays but may not fill its layer"]}, "SiO₂": {"r²SCAN+rVV10": ["reacts too slowly to stay", "reacts too slowly to stay", "reacts too slowly to stay"], "rev-vdW-DF2": ["reacts too slowly to stay", "reacts too slowly to stay", "reacts too slowly to stay"], "optB88-vdW": ["reacts too slowly to stay", "reacts too slowly to stay", "is thinned by heat"], "HSE06-D3(BJ)": ["reacts too slowly to stay", "reacts too slowly to stay", "reacts too slowly to stay"], "ωB97M-V": ["reacts too slowly to stay", "reacts too slowly to stay", "reacts too slowly to stay"]}}, "log10_of_the_precursor's_uptake_on_Cu(111)_over_that_on_SiO₂": {"without the inhibitor": {"r²SCAN+rVV10": [0.0, -0.1, -0.8], "rev-vdW-DF2": [-1.6, -2.5, -3.1], "optB88-vdW": [-0.1, -0.8, -1.6], "spread": [1.6, 2.4, 2.3]}}, "at_250_C": {"the inhibitor": "By r²SCAN+rVV10, on Cu(111) the inhibitor stays unless it decomposes, and on SiO₂ it reacts too slowly to stay. On Cu(111) the layer's form lasts only if the H that it loses is carried off. On Cu(111) H₂O removes a better-held molecule of the layer in very roughly 10^-1 s (C₂H₂N₃* + H₂O → triazole + OH*, +0.6 eV), which may only thin it, as it's crowded. What that leaves can differ from the calculated gap. On Cu(111) no rate is given for the layer's loss by heat. On SiO₂ the inhibitor would react in about 10^2.8 s, so a longer dose or a slightly lower barrier would leave some of it.", "without the inhibitor": "By r²SCAN+rVV10, on Cu(111) the precursor is taken up by reacting (HfCp(NMe₂)₃ → C₁₁H₂₂HfN₃* + H*, by C–H scission), at about 10^4 s⁻¹. On Cu(111) that holds only if the H that it loses doesn't return, which is unlikely unless it reacts further, as the step is uphill in free energy even with that H gone as H₂. On SiO₂ the precursor is taken up by reacting (O–H* + HfCp(NMe₂)₃ → O–Hf(C₅H₅)(NMe₂)₂* + HNMe₂), at about 10^4 s⁻¹. Its calculated uptake is within tenfold on the two by r²SCAN+rVV10 and optB88-vdW, but at least tenfold faster on SiO₂ by rev-vdW-DF2. It's over 1 s⁻¹ on both by all 3 methods."}}, "run_times": {"about": "Measured hours of all the calculations that this pair draws on, most of which other records share. A card is a GPU.", "programs": ["dft", "dft", "PET-MAD-S 1.6.0", "dft-python", "simple-dftd3 1.7"], "r²SCAN+rVV10": {"core_hours": 2379.52, "card_hours": 0.39}, "rev-vdW-DF2": {"core_hours": 259.59}, "optB88-vdW": {"core_hours": 236.93}, "HSE06-D3(BJ)": {"core_hours": 76.16, "card_hours": 0.14}, "ωB97M-V": {"core_hours": 220.88, "card_hours": 0.28}, "searches, and other runs": {"core_hours": 935.42, "card_hours": 0.36}}}